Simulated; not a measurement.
{"material": "amorphous SiO₂/largely crystalline HfO₂ with an oxide layer of 75% Ba and 25% Ag", "family": "dipole layers between amorphous silica and largely crystalline hafnia", "design": {"dopant": "Ba", "codopant": "Ag", "share": 25}, "added_cations_1e14_per_cm2": {"Ag": 1.81, "Ba": 5.44}, "method": "Learned potentials made this structure. NEP89 quenched the two films, and PET-MAD relaxed them, and then, with every mass set to 25 u, melted the middle of the stack at 5000 K, held it at 3200 K for 4.5 ps, cooled it to 1400 K in 9 ps and then to 100 K, and relaxed it. r²SCAN at 500 eV (PAW, Γ point, dipole correction) then relaxed it for up to 12 steps, towards 0.12 eV/Å. Atoms tagged 0 stayed where the potentials put them, and those tagged 2 moved as one body. The undoped stacks' and crystalline oxides' values were calculated beforehand in the DFT code, with the same PAW files. A threshold shift is the vacuum step of a blank, which is the same stack with a layer of HfO₂, less this stack's.", "check_against_measurements": "This method missed its check: for six elements, differences between mean shifts were 0.32 V off, where 0.25 was allowed and predicting no change gives 0.44. That supports a large change's direction, and not its size. The other quantities are unchecked. No measured shift was compared for Ag. No measured shift was compared for Ba.", "limits": "There is no silicon channel, gate metal or fixed charge, and the layer was put at the interface by hand. The potentials have no explicit long-range electrostatics. PET-MAD's energies favour large dipoles more than r²SCAN's do, so it probably exaggerates differences between layers. The slab's free faces can set its gap. The melt's height is fixed by an assumed volume for each oxide, which the added thickness mostly repeats.", "note": "This is one small glass. Its step scatters from glass to glass by 0.6 to 1.2 V, depending on the layer, so only the mean of many is a prediction. A state's shares are as the DFT code divides it among the atoms, and another division would give other shares.", "zero_of_the_shifts": "The blank only adds HfO₂ to HfO₂, which should shift nothing, yet its vacuum step lies 0.26 ± 0.05 V from that of the stack with no layer, for an unknown cause. So the zero of these shifts is unsure by about that much, and those from the blank were mostly more negative than the measured ones.", "threshold_shift_of_all_cells_V": {"mean": -1.365, "standard_error": 0.095, "cells": 126, "mean_from_the_stack_with_no_layer": -1.102}, "r2SCAN": {"vacuum_step_hafnia_less_silica_eV": 0.578, "slab_gap_eV": 2.918, "highest_filled_state_shares": {"Si": 0.0, "O": 0.95, "Hf": 0.04, "Ba": 0.0, "Ag": 0.0}, "lowest_empty_state_shares": {"Si": 0.08, "O": 0.54, "Hf": 0.01, "Ba": 0.1, "Ag": 0.28}, "threshold_shift_V": -2.51, "largest_force_left_eV_per_angstrom": 0.406, "dopants": {"Ag": {"effective_coordination_number": 2.54, "oxygen_bond_angstrom": 2.24, "share_of_its_oxygens_on_Si": 1.0, "share_of_its_oxygens_on_Hf": 0.0}, "Ba": {"effective_coordination_number": 5.47, "oxygen_bond_angstrom": 2.679, "share_of_its_oxygens_on_Si": 0.38, "share_of_its_oxygens_on_Hf": 0.62}}, "Si_O_Si_bridges": 45, "oxygens_on_one_Si": 6, "O_O_bonds": 0}, "structure_from_the_learned_potentials": {"cell_angstrom": [10.5, 10.5, 29.0], "elements": "Si O O O O Si Si O O O Si O Si O O Si Si O Si Si O O O O O O O Si O O Si O O O O O O O Si O Si Si O O Si O Si O O O O Si O O O O Si O O O Si O O Si O O Si O O Si Si Si O Hf Hf O O O O O O O O Hf O Hf O O O O O Hf O Hf O Hf O O O O O Hf Hf O O Hf Hf O O O O O Hf Hf O O O O Hf Hf O O O O Hf Hf O O O O Hf Hf O O Hf Hf O Hf Hf O O O Hf O O O Ba Ag Ba O Ba Ba Ag O O O O Ba Ba", "tags": "000001011011011100101010101100101100001101100101011011011110000110100100221222121111112221212121122121112212111222111122122112111222222112212211111111111111111", "positions_angstrom": [[2.89, 8.423, 5.598], [7.888, 6.806, 5.947], [8.286, 2.009, 6.925], [9.665, 8.575, 5.45], [4.387, 8.602, 5.023], [6.915, 2.137, 11.879], [6.776, 9.222, 8.48], [4.139, 3.276, 9.656], [0.052, 3.896, 12.756], [8.072, 8.752, 7.616], [0.952, 7.234, 13.357], [8.075, 3.194, 12.277], [1.938, 3.24, 6.666], [6.935, 10.322, 9.634], [9.807, 7.661, 9.744], [9.628, 2.534, 12.564], [1.843, 8.073, 8.14], [3.144, 2.26, 6.186], [0.442, 8.522, 10.499], [1.388, 6.0, 6.14], [6.322, 2.305, 10.405], [4.971, 0.527, 5.433], [3.364, 0.991, 13.42], [1.742, 9.541, 5.241], [10.094, 1.998, 11.073], [8.966, 5.626, 8.135], [0.192, 10.102, 10.38], [9.223, 6.145, 9.649], [0.643, 9.047, 7.598], [0.4, 2.81, 6.361], [0.368, 1.14, 9.944], [2.182, 4.626, 5.903], [5.591, 6.573, 11.72], [9.612, 1.677, 13.872], [7.006, 9.18, 5.188], [5.868, 2.868, 5.878], [1.496, 6.551, 7.672], [10.315, 5.756, 5.843], [4.909, 0.573, 13.247], [6.227, 7.89, 9.305], [8.16, 8.385, 6.022], [6.785, 10.008, 11.245], [7.657, 0.672, 11.955], [10.125, 0.452, 5.971], [8.85, 5.644, 6.511], [1.956, 1.56, 9.96], [0.329, 9.528, 6.061], [1.874, 8.188, 9.75], [4.987, 1.571, 7.937], [10.219, 6.748, 14.236], [10.266, 5.224, 10.48], [9.874, 1.693, 6.942], [0.5, 8.272, 12.094], [5.272, 10.235, 11.844], [2.157, 7.042, 5.163], [7.833, 6.141, 10.499], [6.626, 7.242, 10.735], [2.021, 3.975, 10.904], [2.219, 7.97, 14.05], [5.635, 9.435, 7.353], [4.702, 1.822, 6.344], [6.578, 3.609, 8.239], [3.113, 8.473, 7.215], [0.831, 4.778, 11.62], [5.742, 2.066, 13.019], [1.97, 3.516, 8.25], [2.542, 3.067, 9.684], [10.328, 1.296, 8.427], [8.047, 4.34, 6.047], [5.512, 2.673, 9.053], [7.188, 3.207, 6.769], [5.518, 9.542, 5.74], [3.545, 2.143, 22.149], [0.044, 0.672, 23.542], [1.865, 7.457, 18.743], [7.04, 2.142, 22.154], [5.29, 4.63, 23.919], [5.296, 7.071, 23.97], [5.342, 0.755, 19.98], [5.296, 9.879, 23.915], [6.685, 8.837, 18.193], [5.586, 2.71, 16.486], [0.501, 6.115, 18.027], [3.555, 10.195, 19.814], [10.449, 3.532, 18.317], [0.062, 4.964, 19.782], [0.042, 4.67, 21.962], [0.039, 7.394, 22.157], [0.05, 9.921, 21.958], [5.255, 8.747, 20.33], [1.797, 9.876, 23.913], [5.21, 7.507, 18.701], [3.542, 4.671, 21.964], [3.537, 4.882, 19.852], [0.042, 2.145, 22.156], [7.07, 4.976, 19.875], [1.832, 8.767, 20.342], [3.543, 7.391, 22.159], [8.79, 4.63, 23.918], [8.816, 8.834, 20.166], [7.047, 7.389, 22.151], [1.794, 2.278, 18.424], [6.527, 4.536, 16.535], [1.799, 6.07, 20.227], [1.797, 1.818, 23.966], [3.545, 0.672, 23.54], [5.277, 2.246, 18.568], [8.789, 7.074, 23.977], [8.251, 4.388, 15.684], [8.804, 0.801, 20.232], [7.139, 3.562, 18.409], [3.549, 9.916, 21.959], [7.043, 5.924, 23.546], [8.791, 3.26, 22.444], [5.296, 3.501, 20.268], [3.54, 8.804, 18.261], [5.326, 6.069, 20.153], [10.412, 1.04, 18.233], [7.042, 0.674, 23.545], [8.792, 8.51, 22.442], [7.224, 1.043, 18.188], [1.79, 4.626, 23.918], [8.797, 9.883, 23.91], [3.537, 6.292, 18.288], [8.835, 2.199, 18.862], [1.792, 8.507, 22.442], [3.593, 3.531, 18.357], [1.813, 0.776, 19.914], [0.506, 8.892, 18.146], [5.29, 1.823, 23.972], [5.292, 3.262, 22.444], [5.296, 8.508, 22.443], [1.786, 7.068, 23.972], [7.043, 9.92, 21.961], [0.038, 5.922, 23.547], [7.094, 10.064, 19.779], [1.784, 3.536, 20.212], [1.794, 3.26, 22.442], [3.54, 5.922, 23.549], [8.776, 5.976, 19.693], [8.791, 1.822, 23.971], [7.044, 4.667, 21.963], [0.061, 10.087, 19.765], [5.586, 5.183, 14.958], [5.464, 10.41, 14.581], [1.549, 5.947, 12.466], [8.857, 7.55, 17.644], [3.978, 7.374, 12.87], [3.739, 3.395, 14.797], [6.534, 6.073, 17.886], [7.537, 1.055, 15.499], [7.658, 5.716, 13.452], [1.989, 10.084, 12.544], [3.611, 1.007, 18.145], [8.807, 3.544, 20.376], [1.911, 2.401, 16.405], [7.334, 8.524, 11.555], [2.851, 10.251, 15.988], [0.246, 4.438, 15.867]]}, "structure_after_r2SCAN": {"cell_angstrom": [10.5, 10.5, 29.0], "elements": "Si O O O O Si Si O O O Si O Si O O Si Si O Si Si O O O O O O O Si O O Si O O O O O O O Si O Si Si O O Si O Si O O O O Si O O O O Si O O O Si O O Si O O Si O O Si Si Si O Hf Hf O O O O O O O O Hf O Hf O O O O O Hf O Hf O Hf O O O O O Hf Hf O O Hf Hf O O O O O Hf Hf O O O O Hf Hf O O O O Hf Hf O O O O Hf Hf O O Hf Hf O Hf Hf O O O Hf O O O Ba Ag Ba O Ba Ba Ag O O O O Ba Ba", "tags": "000001011011011100101010101100101100001101100101011011011110000110100100221222121111112221212121122121112212111222111122122112111222222112212211111111111111111", "positions_angstrom": [[2.89, 8.423, 5.598], [7.888, 6.806, 5.947], [8.286, 2.009, 6.925], [9.665, 8.575, 5.45], [4.387, 8.602, 5.023], [6.931, 2.082, 11.879], [6.776, 9.222, 8.48], [4.167, 3.261, 9.671], [0.087, 3.844, 12.696], [8.072, 8.752, 7.616], [1.021, 7.377, 13.348], [8.108, 3.084, 12.379], [1.938, 3.24, 6.666], [7.031, 10.322, 9.599], [9.826, 7.684, 9.746], [9.68, 2.478, 12.49], [1.843, 8.073, 8.14], [3.144, 2.26, 6.186], [0.467, 8.559, 10.496], [1.388, 6.0, 6.14], [6.416, 2.296, 10.372], [4.971, 0.527, 5.433], [3.32, 0.898, 13.269], [1.742, 9.541, 5.241], [10.03, 2.066, 10.934], [8.966, 5.626, 8.135], [0.209, 10.133, 10.358], [9.233, 6.175, 9.637], [0.643, 9.047, 7.598], [0.4, 2.81, 6.361], [0.387, 1.162, 9.921], [2.182, 4.626, 5.903], [5.566, 6.519, 11.65], [9.891, 1.392, 13.623], [7.006, 9.18, 5.188], [5.868, 2.868, 5.878], [1.496, 6.551, 7.672], [10.315, 5.756, 5.843], [4.832, 0.484, 13.051], [6.208, 7.902, 9.29], [8.16, 8.385, 6.022], [6.781, 9.975, 11.19], [7.645, 0.6, 11.968], [10.125, 0.452, 5.971], [8.85, 5.644, 6.511], [1.961, 1.607, 9.981], [0.329, 9.528, 6.061], [1.887, 8.195, 9.743], [4.987, 1.571, 7.937], [10.305, 7.099, 14.322], [10.25, 5.243, 10.486], [9.874, 1.693, 6.942], [0.501, 8.342, 12.082], [5.229, 10.213, 11.616], [2.157, 7.042, 5.163], [7.83, 6.149, 10.448], [6.602, 7.216, 10.705], [2.056, 4.08, 10.86], [2.356, 8.023, 13.957], [5.635, 9.435, 7.353], [4.702, 1.822, 6.344], [6.578, 3.609, 8.239], [3.113, 8.473, 7.215], [0.836, 4.805, 11.608], [5.668, 1.984, 12.885], [1.97, 3.516, 8.25], [2.564, 3.099, 9.691], [10.328, 1.296, 8.427], [8.047, 4.34, 6.047], [5.539, 2.657, 9.067], [7.188, 3.207, 6.769], [5.518, 9.542, 5.74], [4.49, 1.916, 21.721], [0.99, 0.446, 23.114], [2.81, 7.215, 18.321], [7.986, 1.915, 21.725], [6.235, 4.403, 23.491], [6.241, 6.844, 23.542], [6.268, 0.524, 19.58], [6.242, 9.652, 23.487], [7.575, 8.666, 17.655], [6.562, 2.424, 16.103], [1.457, 5.866, 17.581], [4.479, 9.963, 19.402], [11.334, 3.305, 17.94], [0.986, 4.751, 19.38], [0.987, 4.444, 21.534], [0.984, 7.167, 21.728], [0.995, 9.695, 21.53], [6.236, 8.522, 19.88], [2.742, 9.65, 23.485], [6.145, 7.291, 18.263], [4.487, 4.444, 21.535], [4.492, 4.673, 19.424], [0.988, 1.918, 21.728], [8.022, 4.781, 19.475], [2.755, 8.531, 19.912], [4.488, 7.165, 21.731], [9.736, 4.403, 23.489], [9.733, 8.602, 19.702], [7.992, 7.163, 21.722], [2.689, 2.055, 18.111], [7.455, 4.301, 16.227], [2.744, 5.844, 19.8], [2.742, 1.591, 23.537], [4.491, 0.445, 23.112], [6.189, 2.01, 18.197], [9.734, 6.848, 23.549], [9.081, 4.453, 15.266], [9.719, 0.569, 19.826], [8.082, 3.335, 18.023], [4.494, 9.69, 21.53], [7.988, 5.697, 23.118], [9.736, 3.033, 22.016], [6.212, 3.287, 19.834], [4.458, 8.582, 17.858], [6.248, 5.859, 19.737], [11.349, 0.791, 17.857], [7.987, 0.448, 23.116], [9.738, 8.283, 22.013], [8.122, 0.813, 17.798], [2.736, 4.4, 23.49], [9.742, 9.656, 23.482], [4.487, 6.07, 17.85], [9.75, 1.958, 18.462], [2.737, 8.281, 22.013], [4.531, 3.347, 17.865], [2.728, 0.533, 19.536], [1.462, 8.67, 17.7], [6.236, 1.596, 23.544], [6.237, 3.035, 22.016], [6.241, 8.281, 22.015], [2.732, 6.842, 23.543], [7.989, 9.693, 21.533], [0.983, 5.696, 23.119], [8.02, 9.82, 19.351], [2.739, 3.32, 19.79], [2.739, 3.033, 22.014], [4.485, 5.695, 23.121], [9.732, 5.768, 19.28], [9.736, 1.596, 23.543], [7.989, 4.441, 21.534], [0.979, 9.835, 19.36], [6.318, 5.097, 14.862], [5.48, 10.222, 14.298], [1.439, 5.986, 12.513], [9.798, 7.305, 17.162], [4.041, 7.405, 12.791], [4.466, 3.3, 14.95], [7.511, 5.855, 17.546], [7.772, 0.291, 15.291], [8.081, 5.85, 13.309], [1.282, 10.643, 12.906], [4.503, 0.819, 17.771], [9.741, 3.326, 19.955], [2.584, 2.172, 16.105], [7.317, 8.49, 11.534], [3.112, 10.003, 15.806], [1.011, 4.206, 15.547]]}, "run_times": ["melt and quench of 2 cells with the learned potential PET-MAD, 64 runs (159 atoms): 2,078 to 5,082 s each on 4 vCPUs (AMD EPYC, Intel Xeon).", "r²SCAN relaxation, 126 runs (159 atoms): 127 to 819 s each on 16 vCPUs (AMD EPYC, Intel Xeon).", "HSE06 single point, 4 runs (159 atoms): 568 to 1,014 s each on 16 vCPUs (AMD EPYC, Intel Xeon)."]}